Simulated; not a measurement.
{"formula": "SmNbO4", "space_group": "C2/c", "property": "formation and cohesive energy", "units": {"formation energy": "eV per atom"}, "notes": ["These energies are for 0 K, without zero-point motion, and without spin–orbit coupling unless their method names it.", "The starting structure is a calculated one from the Materials Project, with 12 atoms in the primitive cell.", "Our PAW files hold the 4f electrons of Sm in the core, as those of a trivalent ion, so its 4f moments and levels are left out unless a method treats that shell by name.", "A method without structure_from relaxed the crystal itself. Its time sums all of its runs on this crystal, with any search of magnetic orders. A method with structure_from starts from that ground state, whose runs its time leaves out, and so does one with relaxed_again_from, which then relaxes the crystal by its own method. Runs on elements and free atoms, which many crystals share, are mostly left out too. Machines differ, so like runs' times can differ severalfold. K-points are counted before symmetry."], "calculated": {"the local density approximation": [{"method": "LDA", "program": "dft", "notes": ["Its PAW files were made for PBE, and in tests two programs' LDA formation energies typically differed by 0.01 eV per atom, and by 0.02 in oxides."], "values": {"formation energy": -3.484}, "vCPU_hours": 0.063, "longest_run": "LDA relaxation (12 atoms, 60 k-points, 11 steps): 22 s on 4 vCPUs (AMD EPYC)"}], "GGAs": [{"method": "BLYP", "program": "dft", "values": {"formation energy": -3.296}, "vCPU_hours": 0.12, "longest_run": "BLYP relaxation (12 atoms, 60 k-points, 12 steps): 26 s on 4 vCPUs (AMD EPYC)", "notes_on_the_results": {"notes": ["Its relaxed structure has space group I4_1/a."]}}, {"method": "PBE", "program": "dft", "values": {"formation energy": -3.136}, "vCPU_hours": 0.067, "longest_run": "PBE relaxation (12 atoms, 60 k-points, 12 steps): 26 s on 4 vCPUs (AMD EPYC)"}, {"method": "PBEsol", "program": "dft", "values": {"formation energy": -3.207}, "vCPU_hours": 0.066, "longest_run": "PBEsol relaxation (12 atoms, 60 k-points, 11 steps): 23 s on 4 vCPUs (AMD EPYC)"}, {"method": "revPBE", "program": "dft", "values": {"formation energy": -2.984}, "vCPU_hours": 0.11, "longest_run": "revPBE relaxation (12 atoms, 60 k-points, 11 steps): 24 s on 4 vCPUs (AMD EPYC)", "notes_on_the_results": {"notes": ["Its relaxed structure has space group I4_1/a."]}}, {"method": "RPBE", "program": "dft", "values": {"formation energy": -2.976}, "vCPU_hours": 0.098, "longest_run": "RPBE relaxation (12 atoms, 60 k-points, 10 steps): 22 s on 4 vCPUs (AMD EPYC)", "notes_on_the_results": {"notes": ["Its relaxed structure has space group I4_1/a."]}}], "GGAs with dispersion forces": [{"method": "PBE+D3", "program": "dft", "values": {"formation energy": -3.177}, "vCPU_hours": 0.059, "longest_run": "PBE+D3 relaxation (12 atoms, 60 k-points, 10 steps): 21 s on 4 vCPUs (AMD EPYC)"}, {"method": "revPBE+D3", "program": "dft", "values": {"formation energy": -3.068}, "vCPU_hours": 0.062, "longest_run": "revPBE+D3 relaxation (12 atoms, 60 k-points, 10 steps): 23 s on 4 vCPUs (AMD EPYC)"}], "meta-GGAs": [{"method": "r²SCAN", "program": "dft", "values": {}, "vCPU_hours": 0.069, "longest_run": "r²SCAN relaxation (12 atoms, 60 k-points, 7 steps): 9 s on 4 vCPUs (AMD EPYC)"}, {"method": "r²SCAN+D3", "program": "dft", "values": {}, "vCPU_hours": 0.067, "longest_run": "r²SCAN+D3 relaxation (12 atoms, 60 k-points, 8 steps): 10 s on 4 vCPUs (AMD EPYC)"}, {"method": "r²SCAN+D4", "program": "dft", "values": {}, "vCPU_hours": 0.084, "longest_run": "r²SCAN+D4 relaxation (12 atoms, 60 k-points, 8 steps): 10 s on 4 vCPUs (AMD EPYC)"}, {"method": "r²SCAN+rVV10", "program": "dft", "values": {}, "vCPU_hours": 0.13, "longest_run": "r²SCAN+rVV10 relaxation (12 atoms, 60 k-points, 8 steps): 11 s on 16 vCPUs (AMD EPYC)"}], "hybrid functionals": [{"method": "B3LYP", "program": "dft", "values": {"formation energy": -3.46}, "vCPU_hours": 1.0, "longest_run": "B3LYP relaxation (12 atoms, 3×3×3 k-mesh, 11 steps): 2.9 min on 16 vCPUs (AMD EPYC)", "notes_on_the_results": {"notes": ["Its relaxed structure has space group I4_1/a, to within 0.1 Å."]}}, {"method": "HSE06", "program": "dft", "values": {}, "vCPU_hours": 0.78, "longest_run": "HSE06 relaxation (12 atoms, 3×3×3 k-mesh, 5 steps): 2.0 min on 16 vCPUs (AMD EPYC)"}, {"method": "HSE06+D3", "program": "dft", "values": {"formation energy": -3.291}, "vCPU_hours": 1.3, "longest_run": "HSE06+D3 relaxation (12 atoms, 3×3×3 k-mesh, 9 steps): 3.2 min on 16 vCPUs (AMD EPYC)"}, {"method": "HSEsol", "program": "dft", "values": {"formation energy": -3.347}, "vCPU_hours": 0.85, "longest_run": "HSEsol relaxation (12 atoms, 3×3×3 k-mesh, 11 steps): 2.1 min on 16 vCPUs (AMD EPYC)"}, {"method": "PBE0", "program": "dft", "values": {}, "vCPU_hours": 0.58, "longest_run": "PBE0 relaxation (12 atoms, 3×3×3 k-mesh, 5 steps): 90 s on 16 vCPUs (AMD EPYC)"}, {"method": "r²SCAN0", "program": "dft", "values": {}, "vCPU_hours": 1.1, "longest_run": "r²SCAN0 relaxation (12 atoms, 3×3×3 k-mesh, 8 steps): 3.2 min on 16 vCPUs (AMD EPYC)"}, {"method": "r²SCANh", "program": "dft", "values": {}, "vCPU_hours": 0.76, "longest_run": "r²SCANh relaxation (12 atoms, 3×3×3 k-mesh, 4 steps): 1.9 min on 16 vCPUs (AMD EPYC)"}]}}